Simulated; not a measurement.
{"formula": "Sr2MgAu4Ge3", "space_group": "P-4m2", "property": "orbital make-up of the electronic states", "method": {"name": "r²SCAN, with Löwdin's projections of the states", "program": "our DFT code", "known_error": "In our tests on 61 crystals, our DFT code and VASP agreed within 0.05 eV on a centre and 1 point on a share nine times in ten, but another choice of orbitals often changes a share by 10 to 60% of itself, and typically moves a centre by 0.1 eV, or by 0.3 for an early metal's d and 0.7 for a metal's p."}, "notes": ["Our DFT code projects the states on free atoms' orbitals, made orthogonal by Löwdin's method, and our own script averages over energy, so counts and shares are approximate.", "A shell's centre is the mean energy of the middle 80% of its filled states, over all its element's atoms, and its marks are the means around their 10% and 90% points. Its count includes its share of the bonds, so a formally empty shell has one too.", "Energies are from the Fermi level, and states are counted down to −12 eV, or −17 for Ge 4s and Ge 4p. A shell may have gaps between its marks, so its centre is a mean and needn't be a level. Weight in a distant band can pull a mark far out, and the centre too.", "Densities of states are of both spins, and are converged to about 5%, except beside narrow peaks and in dips. Those at the Fermi level are averaged over about 0.1 eV, so beside a steep edge they take in its tail.", "The rest of the states lies in shells that aren't named, such as most elements' outer s, or in no orbital, as between the atoms. Most metals' empty p shells aren't projected on, so their neighbours' counts and shares take in part of that weight.", "The empty d shell of Sr is projected on for the shares, and not for the counts.", "The d shell of Sr is wide enough to take in part of the neighbours' states, so its weight at the Fermi level can be too high.", "These states are calculated without spin–orbit coupling, which would split Au 5d."], "values": {"filled_shells": {"Au 5d": {"electrons_per_atom": 9.7, "centre_eV": -5.08, "lower_mark_eV": -6.1, "upper_mark_eV": -3.6}, "Ge 4s": {"electrons_per_atom": 1.7, "centre_eV": -8.61, "lower_mark_eV": -10.3, "upper_mark_eV": -2.5}, "Ge 4p": {"electrons_per_atom": 3.5, "centre_eV": -3.08, "lower_mark_eV": -6.2, "upper_mark_eV": -0.5}}, "states_at_the_fermi_level_per_eV_per_atom": 0.42, "mean_states_per_eV_per_atom_in_ranges_from_the_fermi_level": {"−1.5 to 0 eV": 0.43, "−0.3 to 0 eV": 0.38, "0 to 0.3 eV": 0.39, "0 to 1.5 eV": 0.31}, "shares_at_the_fermi_level_percent": {"Ge 4p": 37, "Sr 4d": 27, "Au 5d": 11, "Ge 4s": 3, "the rest": 22}, "states_at_the_fermi_level_per_eV_per_atom_of_its_element": {"Sr 4d": 0.56, "Au 5d": 0.12, "Ge 4s": 0.043, "Ge 4p": 0.52}}, "structure": {"cell": {"a": 4.456, "c": 10.938}, "sites": [["Sr", "2g", 0, 0.5, 0.2615], ["Mg", "1a", 0, 0, 0], ["Au", "1c", 0.5, 0.5, 0.5], ["Au", "1d", 0, 0, 0.5], ["Au", "2g", 0, 0.5, 0.8637], ["Ge", "1b", 0.5, 0.5, 0], ["Ge", "2g", 0, 0.5, 0.6307]], "relaxed_in": "r²SCAN", "starting_structure": "a calculated one from the Alexandria database"}, "ground_state": {"method": "r²SCAN", "program": "our DFT code", "energy_above_hull_meV_per_atom": 26, "magnetic_order": "none"}, "notes_on_the_results": {"notes": ["Within 1.5 eV of the Fermi level the density of states, per eV and atom and averaged over about 0.1 eV, is highest (0.50) at −0.60 eV. It stays above half of that from −2.68 to +1.43 eV, which reaches beyond those 1.5 eV. Within 1.5 eV of the Fermi level it is lowest (0.24) at the upper end of that range."]}, "run_times": {"this_property": ["Our DFT code, r²SCAN single point with density of states, 2 runs (10 atoms, 256 k-points, 1,350-point k-mesh for the density of states): 30 to 40 s each on 16 vCPUs (AMD EPYC).", "Of these, the runs added for the analysis of the shells (methods run: r²SCAN) used 11 vCPU-minutes.", "Of these, the runs added for the analysis of the Fermi level (methods run: r²SCAN) used 8.0 vCPU-minutes.", "A calculation may also rest on runs that weren't added for it."]}}